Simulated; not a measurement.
{"material": "amorphous As₁₆Ge₁₄Se₇₀", "nominal_atomic_percent": {"As": 16.0, "Ge": 14.0, "Se": 70.0}, "how_its_cells_were_made": "A learned potential (a NEP) cooled 6 melts of about 100 atoms (starting temperature 1200 K) at 0.7 K/ps, under 0.3 GPa, and another, PET-MAD, annealed them. VASP, in r²SCAN+rVV10 without spin, then relaxed each glass's atoms and volume at 0 K. The melts were cooled under a load, which was chosen to bring six trial glasses near their measured densities. So fast a quench leaves more disorder than a real glass has, and the composition may really crystallise or unmix.", "cell": "Number 6 of 6. One cell's values scatter about the glass's.", "atoms_in_the_cell": {"As": 16, "Ge": 14, "Se": 70}, "structure": {"method": "A learned potential's quench, last relaxed in r²SCAN+rVV10 by our DFT code.", "cubic_cell_side_angstrom": 14.32, "positions_angstrom": {"As": [[1.32, 5.83, 11.89], [10.13, 1.99, 1.31], [0.3, 6.88, 4.08], [9.71, 1.38, 7.66], [0.82, 0.49, 8.49], [12.38, 7.49, 1.37], [8.12, 5.27, 1.04], [9.61, 8.97, 11.58], [6.76, 9.57, 4.2], [12.04, 4.11, 3.43], [11.27, 10.24, 14.15], [4.99, 4.26, 8.76], [13.84, 4.78, 9.22], [10.93, 13.63, 5.36], [14.16, 11.12, 8.99], [7.73, 7.31, 6.17]], "Ge": [[9.23, 11.72, 2.81], [1.37, 13.65, 11.67], [2.62, 10.24, 12.72], [6.84, 1.09, 9.5], [7.43, 7.36, 9.19], [6.24, 2.67, 0.22], [1.34, 9.29, 6.26], [12.02, 3.95, 6.57], [1.15, 1.08, 0.49], [2.23, 13.69, 3.31], [8.15, 0.3, 12.7], [14.23, 2.78, 12.02], [3.73, 7.24, 14.12], [4.3, 11.2, 5.27]], "Se": [[13.98, 13.62, 0.99], [13.83, 3.72, 5.08], [2.77, 3.85, 7.73], [7.01, 3.55, 2.27], [4.59, 11.44, 13.33], [13.41, 13.18, 7.98], [10.39, 14.17, 12.2], [13.54, 9.5, 7.32], [8.81, 2.42, 9.65], [2.76, 0.49, 13.14], [3.08, 8.94, 10.68], [5.48, 0.48, 0.7], [10.41, 4.41, 0.92], [2.74, 11.05, 7.05], [10.54, 10.28, 4.15], [0.7, 6.17, 1.89], [8.29, 9.53, 9.63], [11.88, 8.75, 10.75], [6.01, 9.64, 12.85], [11.55, 1.25, 13.79], [4.62, 3.96, 13.39], [9.39, 6.52, 11.65], [1.5, 12.25, 1.57], [1.04, 9.31, 3.94], [5.73, 7.6, 7.55], [2.41, 1.6, 2.42], [1.94, 3.65, 11.06], [6.75, 13.63, 11.09], [9.02, 13.83, 3.9], [0.62, 13.52, 5.01], [6.81, 0.06, 7.35], [10.36, 12.27, 0.8], [1.78, 0.81, 6.3], [4.9, 2.24, 10.1], [3.66, 6.85, 11.59], [5.42, 1.64, 6.2], [0.64, 11.5, 12.43], [3.48, 6.47, 5.22], [6.41, 3.63, 6.93], [7.57, 13.67, 0.48], [8.82, 5.96, 7.89], [7.08, 6.35, 11.32], [4.35, 9.31, 3.83], [10.09, 8.4, 0.83], [8.1, 6.93, 2.83], [12.55, 4.25, 11.28], [6.84, 5.8, 4.52], [7.95, 2.66, 12.88], [9.92, 13.6, 8.8], [1.85, 8.65, 0.01], [12.02, 2.1, 8.06], [12.21, 11.94, 4.2], [12.01, 1.76, 2.8], [6.54, 11.2, 5.99], [7.1, 10.89, 2.22], [4.42, 13.23, 4.04], [3.23, 5.11, 0.71], [12.05, 11.08, 10.2], [2.13, 7.17, 7.05], [12.2, 7.26, 3.79], [2.51, 13.44, 9.61], [10.19, 4.17, 5.11], [0.47, 6.88, 9.91], [12.21, 5.91, 7.92], [13.66, 0.56, 11.31], [0.04, 3.11, 0.03], [10.03, 12.07, 6.97], [3.03, 4.13, 5.43], [5.84, 8.14, 0.35], [13.22, 9.77, 1.18]]}}, "density": {"method": "The volume that VASP's r²SCAN+rVV10 gave after the learned potential's quench.", "known_error": "It was about 4% under the measured density in 32 chalcogenide glasses and films.", "g_per_cm3": 4.38}, "thermal_conductivity": {"method": "Calculated by the harmonic theory of Allen and Feldman, in r²SCAN+rVV10 without spin, by our plane-wave PAW DFT code. That relaxed the cell's atoms again at its volume, to 0.003 eV/Å, and found its force constants by perturbation theory, at 300 eV and Γ. They were interpolated to 4×4×4 wavevectors, with the long-ranged forces of the Born charges. A mode's diffusivity sums its couplings to the others by the heat flux, and we gave that sum's delta function a Gaussian's standard deviation of 0.38 meV, which is four spacings of the lower half of the modes. The modes have Bose–Einstein statistics, and the structure is frozen at every temperature. Anharmonicity, the long free paths of sound waves, any electrons' heat and a film's interfaces are left out.", "known_error": "It usually reads low, and it failed its check on changes. For about 35 chalcogenide glasses and films at room temperature, it gave a median of about 0.75 of the measured value, and 0.6 to 1.15 for eight in ten. Most bulk selenides read about 0.7, as did Ge₂Sb₂Te₅, the best-measured film, while one laboratory's films and two Te-rich glasses mostly read high. It followed the changes among bulk Ge–Ga–Se glasses, but among like tellurides it did worse than assuming none. Other temperatures are unchecked, and many such glasses soften or crystallise below 600 K.", "cautions": ["Some of these results are doubtful; see the notes after them."], "at_300_k_w_per_m_k": 0.151, "along_x_y_and_z_at_300_k_w_per_m_k": [0.143, 0.14, 0.17], "by_temperature_w_per_m_k": {"100 K": 0.136, "150 K": 0.144, "200 K": 0.148, "250 K": 0.15, "300 K": 0.151, "400 K": 0.152, "500 K": 0.153, "600 K": 0.153}, "notes_on_the_results": {"cautions": ["In this cell, some interpolated modes away from Γ are imaginary, and are left out."]}}, "dielectric_response": {"method": "Perturbation theory in r²SCAN+rVV10 by our DFT code, on one shifted k-point, with the ions' part from the harmonic modes at Γ. One soft mode can dominate that part in a cell.", "known_error": "These weren't checked against measurements, and defect levels in a quenched cell's gap can inflate them. In 99 chalcogenide cells the electronic constant was a median 6% above that of a method in VASP, and the static one 9%.", "electronic_dielectric_constant": 7.38, "static_dielectric_constant": 10.8, "mean_born_charges_e": {"As": 1.85, "Ge": 2.48, "Se": -0.92}}, "run_times": ["r²SCAN+rVV10 relaxation, perturbation theory with a field and Allen–Feldman sums in our DFT code (100 atoms): 1,168 s on 16 vCPUs (AMD EPYC)."]}